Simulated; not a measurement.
{"formula": "LiYF4", "space_group": "I4_1/a", "property": "large polarons", "method": {"name": "r²SCAN, by Fröhlich's model and Feynman's solution of it, from the band masses, the Born charges and the vibrations at Γ", "program": "dft", "known_error": "In our tests on six simple semiconductors and halides, the electrons' coupling lay within 20% of the value that follows from measurements in five (listed by Devreese, arXiv:cond-mat/0004497) and was half of it in CuCl (whose measured phonon we took from memory), and holes, edges of d or f bands and compounds of Pb, Bi or Po weren't tested."}, "notes": ["Masses are in electron masses, at the polar phonons' energy from each band edge, and α is the Fröhlich coupling. The model leaves out short-range forces, which can trap a carrier whatever its α.", "Here k is in the reciprocal vectors of the cell that is given.", "The remaining notes are on the crystal's structure and ground state.", "The gap of a halide in r²SCAN is typically 25 to 35% too narrow, by our tests."], "caution": "Some of these results are doubtful; see the notes after them.", "values": {"electron_frohlich_coupling": null, "electron_polaron_binding_meV": null, "electron_polaron_mass_m_e": null, "hole_frohlich_coupling": null, "hole_polaron_binding_meV": null, "hole_polaron_mass_m_e": null, "mean_longitudinal_polar_phonon_meV": 58}, "structure": {"origin_choice": 2, "cell": {"a": 5.158, "c": 10.73}, "sites": [["Li", "4a", 0, 0.25, 0.125], ["Y", "4b", 0, 0.25, 0.625], ["F", "16f", 0.1638, 0.0305, 0.794]], "relaxed_in": "r²SCAN", "starting_structure": "a measured one from the Crystallography Open Database"}, "ground_state": {"method": "r²SCAN", "program": "dft", "energy_above_hull_meV_per_atom": 0, "magnetic_order": "none"}, "notes_on_the_results": {"notes": ["ε∞ is 2.24 and ε₀ is 7.73, and 1/ε∞ − 1/ε₀, as a mean over directions, is 0.316. The longitudinal polar modes that screen most lie between 27 and 73 meV.", "Electrons, at Γ: the conductivity mass is 1.4, and α uses ⟨√m⟩² = 0.75. Summed over the polar modes, α is 4.27, and with a mean phonon of 58 meV the length √(ħ/2mω) is 9.3 Å. The polaron is bound by 265 meV, and its mass is 4.0. None of these numbers for the electrons counts as a value, since in r²SCAN another valley at a point near k = (0.42, 0.19, 0), or a flat stretch of the band, lies within 0.05 eV of their edge, and the model leaves that out.", "Holes, at the zone-boundary point k = (0, 0, 1): the conductivity mass is 10, and α uses ⟨√m⟩² = 12, over 2 bands. Summed over the polar modes, α is 16.85, and with a mean phonon of 58 meV the length √(ħ/2mω) is 2.4 Å. The polaron is bound by 1920 meV, and its mass is 16000. The bands' mixing, which is left out, would make the polaron heavier. By direction and band, the masses run from about 6.5 to 24 or more, so one mass stands for them only roughly. The polaron's binding and mass are unsure, since so strongly coupled a carrier may well trap itself and hop, which a large polaron's model doesn't describe. None of these numbers for the holes counts as a value, since in r²SCAN another valley at Γ, or a flat stretch of the band, lies within 0.05 eV of their edge, and the model leaves that out.", "The remaining notes are on the crystal's structure and ground state.", "Learned potentials relaxed some other structures of this formula and put them higher, and DFT didn't calculate them, so one may still be lower."]}, "run_times": {"this_property": ["r²SCAN DFPT Γ-point phonons, permittivity and Born charges with their ground state (12 atoms, 75 k-points, further k-points of its own for the field's response): 15 s on 16 vCPUs (AMD EPYC).", "r²SCAN single point with band energies, 7 runs (12 atoms, 75 k-points): from 5 s (bands at 3 k-points) to 10 s (bands at 49 k-points) on 4 vCPUs (AMD EPYC), summing to 50 s.", "Together these used 7.3 vCPU-minutes."]}}